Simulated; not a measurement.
{"formula": "CaZn10Al2", "space_group": "Fmmm", "property": "Bader charges", "method": {"name": "r²SCAN, with Bader's analysis of the density", "program": "our DFT code", "known_error": "In our tests on over 100 crystals, our DFT code's and VASP's mean charges of an element differed by 0.01 e in the median, and by about 0.3 e at most, in perchlorates, where our DFT code's match a calculation with all the electrons."}, "notes": ["Sites are numbered by element in the order of the structure's list, and are given only where an element's atoms differ by 0.05 e or more.", "A Bader charge is not an oxidation state: in a salt it's usually smaller, and in an alloy it also counts how the atoms share the space.", "Our own script averages the atoms' charges, and gives any maximum of the density on a bond between two like atoms of a non-metal or metalloid to those atoms.", "Electrons between the atoms, as in an electride, count as an atom's unless the density has a maximum there."], "values": {"mean_charges_e": {"Ca": 1.34, "Zn": -0.27, "Al": 0.68}, "charges_of_unlike_sites_e": {"Zn1": -0.13, "Zn2": -0.41, "Zn3": -0.2}, "mean_basin_volumes_Å3": {"Ca": 13.8, "Zn": 16.5, "Al": 12.8}}, "structure": {"cell": {"a": 5.3, "b": 12.409, "c": 12.443}, "sites": [["Ca", "4a", 0, 0, 0], ["Zn", "8e", 0.25, 0.25, 0], ["Zn", "16m", 0, 0.1124, 0.391], ["Zn", "16m", 0, 0.1779, 0.1768], ["Al", "8d", 0.25, 0, 0.25]], "relaxed_in": "r²SCAN", "starting_structure": "a calculated one from the Alexandria database"}, "ground_state": {"method": "r²SCAN", "program": "our DFT code", "energy_above_hull_meV_per_atom": 50, "magnetic_order": "none"}, "run_times": {"this_property": ["Our DFT code, r²SCAN single point with Bader charges (13 atoms, 500 k-points): 17 s on 16 vCPUs (AMD EPYC)."]}}